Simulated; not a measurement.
{"material": "amorphous SiO₂/largely crystalline HfO₂ with an oxide layer of 50% Mg and 50% Sr, at 10.9×10¹⁴ cations/cm²", "family": "thinner and thicker dipole layers between amorphous silica and largely crystalline hafnia", "design": {"dopant": "Mg", "codopant": "Sr", "share": 50, "cations": 12}, "added_cations_1e14_per_cm2": {"Mg": 5.44, "Sr": 5.44}, "method": "Learned potentials made this structure. NEP89 quenched the two films, and PET-MAD relaxed them, and then, with every mass set to 25 u, melted the middle of the stack at 5000 K, held it at 3200 K for 4.5 ps, cooled it to 1400 K in 9 ps and then to 100 K, and relaxed it. r²SCAN at 500 eV (PAW, Γ point, dipole correction) then relaxed it for up to 12 steps, towards 0.12 eV/Å. Atoms tagged 0 stayed where the potentials put them, and those tagged 2 moved as one body. The undoped stacks' and crystalline oxides' values were calculated beforehand in the DFT code, with the same PAW files. A threshold shift is the vacuum step of a blank, which is the same stack with a layer of HfO₂, less this stack's. The blank's layer has as many cations as this one. What HSE06 adds to the blank is taken from a blank with eight. No cell was tested for whether bonds still join the silica to the hafnia.", "check_against_measurements": "At this dose the method failed its check. With La, Al and Y, mean shifts from the blank were 0.37 V off, where predicting no shift gives 0.29, though the three came out in the measured order. From the stack with no layer, which wasn't the check's zero, they were 0.20 V off. The measured values were interpolated or scaled from other doses, and the other elements and quantities are unchecked at this one. Measured with Mg alone, in other stacks: −0.2 V (Ritzenthaler et al., ICICDT 2015) and −0.5 V (Sato et al., VLSI Symposium 2008), both at unknown doses. Measured with Sr alone, in other stacks: the most negative of five caps of unknown dose (Kirsch et al., Applied Physics Letters, 2008), whose shifts were 0.25 to 0.6 V in size (Sivasubramani et al., VLSI Symposium 2007).", "limits": "There is no silicon channel, gate metal or fixed charge, and the layer was put at the interface by hand. The potentials have no explicit long-range electrostatics. PET-MAD's energies favour large dipoles more than r²SCAN's do, so it probably exaggerates differences between layers. The slab's free faces can set its gap. The melt's height is fixed by an assumed volume for each oxide, which the added thickness mostly repeats.", "note": "This is one small glass. Its step scatters from glass to glass by 0.6 to 1.2 V, depending on the layer, so only the mean of many is a prediction. A state's shares are as the DFT code divides it among the atoms, and another division would give other shares.", "zero_of_the_shifts": "The blank only adds HfO₂ to HfO₂, which should shift nothing, yet its vacuum step lies 0.41 ± 0.05 V from that of the stack with no layer, for an unknown cause. So the zero of these shifts is unsure by about that much, and those from the blank were mostly more negative than the measured ones.", "threshold_shift_of_all_cells_V": {"mean": -1.234, "standard_error": 0.091, "cells": 128, "mean_from_the_stack_with_no_layer": -0.824}, "r2SCAN": {"vacuum_step_hafnia_less_silica_eV": 1.093, "slab_gap_eV": 4.046, "highest_filled_state_shares": {"Si": 0.0, "O": 0.95, "Hf": 0.05, "Sr": 0.0, "Mg": 0.0}, "lowest_empty_state_shares": {"Si": 0.15, "O": 0.66, "Hf": 0.03, "Sr": 0.1, "Mg": 0.06}, "threshold_shift_V": -1.832, "largest_force_left_eV_per_angstrom": 0.105, "dopants": {"Mg": {"effective_coordination_number": 4.53, "oxygen_bond_angstrom": 2.016, "share_of_its_oxygens_on_Si": 0.72, "share_of_its_oxygens_on_Hf": 0.36}, "Sr": {"effective_coordination_number": 5.2, "oxygen_bond_angstrom": 2.536, "share_of_its_oxygens_on_Si": 0.62, "share_of_its_oxygens_on_Hf": 0.52}}, "Si_O_Si_bridges": 37, "oxygens_on_one_Si": 22, "O_O_bonds": 0}, "structure_from_the_learned_potentials": {"cell_angstrom": [10.5, 10.5, 31.0], "elements": "Si O O Si Si Si Si O O Si Si O Si O O O O O O Si O O Si O O O O Si O Si O Si O O O O O O Si O O O Si O Si O Si Si O Si O Si Si O O Si O O O O O O O Si O Si O O O O O O O O O O Hf O O O O O O Hf Hf O Hf Hf Hf Hf O Hf O O Hf Hf Hf O O O O O O Hf Hf O O O O O O O Hf O O Hf O O O O O Hf O Hf O O O O O O O Hf O Hf O Hf Hf O O O Hf O Hf Hf O Sr Mg O O O Mg Sr Sr Mg Mg O O O Sr Sr O O O Mg O Sr O Mg", "tags": "111001111100101010001101100110101000101010111000011100101001101101110101111211211211111112111211211121221121112122111221211122121221121121112211111111111111111111111111", "positions_angstrom": [[6.045, 9.508, 15.832], [3.974, 2.832, 14.806], [4.424, 9.884, 10.058], [3.596, 3.694, 6.789], [5.059, 10.08, 8.609], [7.284, 4.467, 12.411], [2.879, 6.01, 14.311], [0.959, 9.15, 16.67], [7.248, 6.041, 11.994], [9.948, 10.346, 13.61], [6.963, 6.134, 8.376], [6.933, 4.547, 8.667], [0.445, 0.175, 11.108], [4.485, 0.013, 5.398], [8.523, 4.171, 13.355], [4.47, 0.942, 7.912], [1.925, 10.16, 10.679], [0.477, 1.61, 8.056], [4.698, 9.013, 7.461], [1.615, 8.083, 7.248], [3.893, 5.782, 15.539], [10.27, 5.829, 9.521], [4.222, 6.594, 6.742], [9.527, 6.792, 16.123], [7.759, 3.512, 11.051], [10.227, 4.294, 7.398], [6.672, 10.283, 8.775], [6.236, 7.097, 11.237], [6.292, 3.883, 15.488], [5.058, 1.201, 6.395], [5.795, 4.126, 12.926], [3.952, 9.093, 5.997], [9.935, 0.006, 9.846], [4.401, 7.62, 5.461], [2.312, 8.982, 6.038], [0.42, 6.954, 7.175], [2.985, 7.558, 13.851], [8.428, 6.353, 7.674], [4.229, 3.018, 9.753], [5.656, 6.439, 7.484], [10.356, 9.626, 12.189], [4.059, 3.789, 8.336], [3.379, 0.282, 10.956], [4.136, 4.206, 10.808], [7.142, 3.219, 9.545], [4.502, 2.638, 5.945], [7.608, 0.792, 7.876], [0.862, 3.185, 7.873], [8.03, 2.126, 8.748], [3.515, 5.518, 11.46], [6.074, 1.768, 13.87], [0.859, 4.932, 10.367], [9.959, 5.845, 7.914], [2.048, 3.235, 6.772], [3.183, 5.064, 12.98], [10.395, 0.1, 8.309], [6.753, 7.04, 9.7], [1.39, 3.783, 9.299], [3.802, 5.15, 6.14], [3.339, 1.814, 10.376], [0.474, 1.673, 11.649], [8.996, 0.065, 7.447], [0.777, 0.493, 14.295], [5.503, 3.217, 14.289], [0.916, 9.347, 8.048], [8.715, 5.627, 16.937], [5.754, 2.448, 9.861], [6.22, 8.502, 11.941], [6.688, 1.162, 6.56], [2.144, 5.912, 10.7], [2.917, 7.122, 7.656], [4.628, 6.695, 11.405], [3.756, 0.128, 21.563], [1.468, 3.66, 20.905], [9.162, 7.663, 21.886], [6.738, 0.261, 25.602], [9.492, 8.857, 16.453], [7.284, 3.005, 18.406], [8.668, 6.037, 23.962], [0.813, 6.37, 20.614], [3.199, 0.618, 16.232], [9.932, 3.997, 23.22], [6.317, 9.788, 18.979], [8.389, 4.084, 19.79], [6.682, 7.943, 18.198], [8.937, 8.437, 18.393], [2.849, 1.102, 20.036], [2.329, 8.234, 20.202], [0.141, 2.424, 22.148], [5.266, 5.838, 24.471], [9.41, 2.569, 20.529], [5.563, 2.258, 22.603], [5.014, 7.22, 19.068], [3.579, 9.429, 24.43], [6.786, 10.158, 20.888], [10.339, 5.915, 22.642], [7.605, 7.616, 23.255], [4.05, 2.697, 21.134], [6.346, 1.699, 20.732], [3.088, 9.772, 19.141], [6.651, 4.839, 25.445], [4.22, 1.668, 18.566], [0.371, 7.538, 23.726], [5.498, 9.88, 24.411], [5.541, 3.06, 19.331], [6.307, 8.348, 21.712], [7.412, 2.704, 23.512], [6.216, 6.065, 22.744], [3.724, 5.296, 20.711], [3.26, 7.773, 21.897], [1.99, 2.5, 23.346], [0.461, 8.878, 20.495], [2.743, 0.572, 23.174], [6.064, 7.908, 24.582], [7.424, 8.804, 16.253], [9.486, 7.191, 19.939], [1.364, 5.544, 14.743], [6.384, 0.293, 22.794], [4.624, 4.124, 23.448], [8.69, 10.142, 21.089], [3.512, 6.569, 24.973], [2.916, 4.102, 22.387], [5.929, 0.54, 16.331], [1.134, 0.642, 16.298], [8.547, 9.295, 23.873], [9.891, 0.829, 23.317], [9.411, 9.036, 14.408], [8.903, 2.424, 25.551], [1.429, 2.666, 15.754], [1.839, 5.663, 22.939], [4.459, 1.315, 23.998], [2.08, 5.152, 19.553], [1.833, 4.235, 17.796], [8.181, 0.953, 24.432], [2.268, 6.967, 18.685], [10.16, 9.395, 22.564], [8.305, 4.08, 24.646], [6.44, 4.537, 20.421], [1.227, 0.884, 21.258], [7.415, 6.969, 19.837], [2.462, 7.696, 23.729], [1.457, 9.627, 23.478], [5.621, 6.458, 20.8], [3.092, 2.735, 17.053], [8.854, 1.032, 13.332], [2.898, 7.844, 16.596], [9.496, 2.826, 12.213], [0.27, 4.392, 11.754], [9.214, 4.259, 16.256], [4.494, 4.052, 17.868], [4.516, 0.794, 14.713], [1.958, 2.781, 13.34], [9.972, 0.449, 19.273], [4.396, 8.606, 12.97], [0.666, 4.396, 16.217], [1.644, 1.498, 18.243], [5.073, 8.663, 16.852], [3.878, 0.134, 12.478], [6.769, 0.278, 12.209], [9.836, 6.412, 13.633], [7.143, 6.077, 17.105], [9.599, 0.454, 16.768], [5.467, 9.491, 14.338], [4.641, 10.39, 17.865], [9.089, 5.366, 21.079], [7.917, 2.144, 15.902], [9.324, 5.499, 18.502], [5.432, 5.185, 16.574]]}, "structure_after_r2SCAN": {"cell_angstrom": [10.5, 10.5, 31.0], "elements": "Si O O Si Si Si Si O O Si Si O Si O O O O O O Si O O Si O O O O Si O Si O Si O O O O O O Si O O O Si O Si O Si Si O Si O Si Si O O Si O O O O O O O Si O Si O O O O O O O O O O Hf O O O O O O Hf Hf O Hf Hf Hf Hf O Hf O O Hf Hf Hf O O O O O O Hf Hf O O O O O O O Hf O O Hf O O O O O Hf O Hf O O O O O O O Hf O Hf O Hf Hf O O O Hf O Hf Hf O Sr Mg O O O Mg Sr Sr Mg Mg O O O Sr Sr O O O Mg O Sr O Mg", "tags": "111001111100101010001101100110101000101010111000011100101001101101110101111211211211111112111211211121221121112122111221211122121221121121112211111111111111111111111111", "positions_angstrom": [[6.126, 9.66, 15.946], [4.139, 2.983, 14.771], [4.394, 9.785, 10.017], [3.596, 3.694, 6.789], [5.059, 10.08, 8.609], [7.397, 4.549, 12.353], [2.986, 6.196, 14.338], [1.068, 9.299, 16.669], [7.348, 6.123, 11.947], [10.06, 10.525, 13.709], [6.963, 6.134, 8.376], [6.933, 4.547, 8.667], [0.484, 0.201, 11.134], [4.485, 0.013, 5.398], [8.626, 4.282, 13.316], [4.47, 0.942, 7.912], [1.933, 10.077, 10.754], [0.477, 1.61, 8.056], [4.698, 9.013, 7.461], [1.615, 8.083, 7.248], [4.043, 5.964, 15.53], [10.289, 5.83, 9.516], [4.222, 6.594, 6.742], [9.637, 6.988, 16.23], [7.849, 3.571, 11.012], [10.227, 4.294, 7.398], [6.672, 10.283, 8.775], [6.253, 7.098, 11.193], [6.473, 4.098, 15.379], [5.058, 1.201, 6.395], [5.892, 4.177, 12.817], [3.952, 9.093, 5.997], [9.978, 0.016, 9.863], [4.401, 7.62, 5.461], [2.312, 8.982, 6.038], [0.42, 6.954, 7.175], [3.076, 7.729, 13.853], [8.428, 6.353, 7.674], [4.176, 2.973, 9.749], [5.656, 6.439, 7.484], [10.334, 9.754, 12.276], [4.059, 3.789, 8.336], [3.394, 0.231, 10.913], [3.826, 3.966, 10.957], [7.154, 3.23, 9.558], [4.502, 2.638, 5.945], [7.608, 0.792, 7.876], [0.862, 3.185, 7.873], [8.03, 2.126, 8.748], [3.519, 5.473, 11.439], [6.249, 1.881, 13.935], [0.906, 4.961, 10.358], [9.959, 5.845, 7.914], [2.048, 3.235, 6.772], [3.215, 5.228, 13.01], [10.395, 0.1, 8.309], [6.823, 7.105, 9.664], [1.39, 3.783, 9.299], [3.802, 5.15, 6.14], [3.312, 1.673, 10.157], [0.579, 1.713, 11.63], [8.996, 0.065, 7.447], [0.916, 0.628, 14.364], [5.658, 3.354, 14.24], [0.916, 9.347, 8.048], [8.84, 5.812, 17.04], [5.742, 2.528, 9.91], [6.105, 8.475, 11.96], [6.688, 1.162, 6.56], [2.192, 5.95, 10.638], [2.917, 7.122, 7.656], [4.756, 6.447, 11.149], [3.704, 0.223, 21.689], [1.39, 3.889, 21.053], [9.114, 7.832, 22.018], [6.693, 0.427, 25.726], [9.576, 9.046, 16.571], [7.41, 3.118, 18.485], [8.622, 6.203, 24.086], [0.784, 6.597, 20.786], [3.322, 0.827, 16.366], [9.887, 4.163, 23.345], [6.314, 9.915, 19.087], [8.434, 4.295, 19.891], [6.71, 8.082, 18.297], [9.004, 8.627, 18.494], [2.868, 1.264, 20.172], [2.287, 8.44, 20.371], [0.101, 2.596, 22.297], [5.22, 6.003, 24.596], [9.385, 2.762, 20.665], [5.514, 2.428, 22.732], [5.039, 7.307, 19.1], [3.533, 9.594, 24.554], [6.739, 10.314, 21.01], [10.299, 6.082, 22.779], [7.559, 7.781, 23.38], [3.964, 2.819, 21.31], [6.293, 1.854, 20.841], [3.085, 9.925, 19.255], [6.605, 5.004, 25.57], [4.251, 1.828, 18.718], [0.325, 7.704, 23.85], [5.453, 10.046, 24.536], [5.663, 3.183, 19.361], [6.278, 8.493, 21.801], [7.366, 2.87, 23.636], [6.162, 6.22, 22.84], [3.697, 5.441, 20.808], [3.243, 7.918, 22.03], [1.944, 2.666, 23.471], [0.423, 9.096, 20.646], [2.697, 0.738, 23.299], [6.018, 8.074, 24.706], [7.489, 8.935, 16.368], [9.485, 7.41, 20.082], [1.488, 5.774, 14.866], [6.338, 0.459, 22.919], [4.578, 4.29, 23.573], [8.636, 10.302, 21.196], [3.466, 6.734, 25.098], [2.871, 4.26, 22.532], [6.039, 0.694, 16.453], [1.242, 0.802, 16.409], [8.501, 9.46, 23.997], [9.845, 0.995, 23.441], [9.419, 9.28, 14.527], [8.857, 2.59, 25.676], [1.568, 2.835, 15.813], [1.793, 5.829, 23.064], [4.413, 1.48, 24.122], [2.027, 5.337, 19.724], [1.986, 4.437, 17.918], [8.135, 1.119, 24.557], [2.218, 7.163, 18.87], [10.115, 9.552, 22.715], [8.259, 4.246, 24.771], [6.445, 4.694, 20.456], [1.22, 1.109, 21.353], [7.43, 7.132, 19.933], [2.416, 7.862, 23.854], [1.411, 9.793, 23.602], [5.606, 6.608, 20.89], [3.176, 2.897, 17.179], [9.01, 1.247, 13.424], [2.951, 7.86, 16.79], [9.617, 2.895, 12.242], [0.379, 4.431, 11.77], [9.352, 4.461, 16.323], [4.705, 4.111, 17.791], [4.698, 1.025, 14.919], [2.135, 2.802, 13.338], [9.944, 0.676, 19.404], [4.436, 8.84, 13.092], [0.818, 4.564, 16.306], [1.679, 1.674, 18.332], [5.102, 8.83, 16.913], [3.956, 0.228, 12.413], [6.959, 0.194, 12.482], [9.902, 6.462, 13.771], [7.258, 6.219, 17.19], [9.717, 0.631, 16.877], [5.594, 9.687, 14.423], [4.651, 10.534, 17.977], [9.071, 5.55, 21.197], [8.038, 2.332, 15.986], [9.426, 5.68, 18.61], [5.584, 5.315, 16.532]]}, "run_times": ["melt and quench of 2 cells with the learned potential PET-MAD, 64 runs (168 atoms): 3,238 to 5,884 s each on 4 vCPUs (AMD EPYC, Intel Xeon).", "r²SCAN relaxation, 128 runs (168 atoms): 125 to 979 s each on 16 vCPUs (AMD EPYC, Intel Xeon).", "HSE06 single point, 4 runs (168 atoms): 448 to 914 s each on 16 vCPUs (AMD EPYC, Intel Xeon)."]}